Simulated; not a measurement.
{"title": "On amorphous Al₂O₃ with 7.2 F per nm², NbCl₅ hands one Cl to one Al atom, and leaves with one of the surface's halogen atoms", "sort": "barrier of a ligand exchange", "process": "A model of a step in thermal atomic layer etching. Materials and reagents are varied systematically, so this pair needn't be a known or workable etch.", "equation": "F* + NbCl₅ → Cl* + NbFCl₄", "notation": "A star marks what is bound to the surface. Each gas is the one written molecule, though some would condense or form dimers, as those of Al and Ga do strongly.", "surface": "amorphous Al₂O₃ with 7.2 F per nm². The reacting atom is one of the top Al atoms, chosen for its bonds to F. It starts with 2 O and 2 F as neighbours, of which 1 F is terminal. Only paths that hand the ligand to that atom were searched.", "series": [{"series": "On fluorides and fluorinated surfaces, NbCl₅ hands one Cl to a metal atom, and leaves with one of the surface's halogen atoms", "what_changes": "the surface", "here": "amorphous Al₂O₃ with 7.2 F per nm²"}, {"series": "On surfaces of Al₂O₃ that end in a halide, NbCl₅ hands one Cl to a metal atom, and leaves with one of the surface's halogen atoms", "what_changes": "the face or the site", "here": "amorphous Al₂O₃ with 7.2 F per nm²"}, {"series": "On amorphous Al₂O₃ with 7.2 F per nm², a reagent hands one Cl to one Al atom, and leaves with one of the surface's halogen atoms", "what_changes": "the reagent", "here": "NbCl₅"}], "method": {"slab": "The slab was cut from a glass that the learned potential PET-MAD-S 1.6 quenched from the melt, and that r²SCAN+rVV10 relaxed to zero stress. Its lower part is held, and carries three split water molecules. That potential placed the water, and annealed the slab, and r²SCAN+rVV10 then chose among several forms. The top's F atoms took the places of the hydroxyls from four split water molecules. A search with that potential then led to a lower form of its top, which DFT confirmed and relaxed. For this record DFT relaxed all but the 52 held atoms of the slab's 103 (Al₃₆H₆O₅₃F₈), in a periodic cell of 10.36 by 10.70 Å at 90° (1.11 nm²) that is 27.5 Å high.", "dft": "Plane-wave PAW DFT, with a cutoff of 570 eV (around which the plane waves fade out), the Γ point alone, Gaussian smearing of 0.02 eV and a dipole correction. Each gas is one molecule in a box, at the same cutoff. Structures were converged on r²SCAN+rVV10's own forces, to 0.03 eV/Å unless a doubt says otherwise, by our optimiser, in which a learned potential only chooses the next point. Each energy is then a single point with a search for lower electronic states, magnetic ones included. The values in HSE06-D3(BJ), rev-vdW-DF2, RPBE and ωB97M-V are such single points on r²SCAN+rVV10's structures, and not those methods' own minima or saddles. RPBE has no dispersion term, so can put a state that dispersion binds, as it does a large adsorbed molecule, far too high.", "search": "Paths were searched with the potential PET-MAD (PET-MAD-S 1.6, learned from r²SCAN without spin), with D3(BJ) added. From 65 choices of reacting atoms it relaxed 224 poses with the bonds half made, tried to climb from 39 of them to saddles, and drove the bonds from 20 other starts, and found 23 paths, repeats included. The choices were of these sorts: Nb goes to a terminal F of the same Al atom; Nb goes to a terminal F that isn't bonded to that Al atom; Nb goes to a bridging F of the same Al atom; Nb goes to a bridging F that isn't bonded to that Al atom. 6 of the lowest paths were then tried in DFT. The record gives one that runs downhill from the gas if there is one, and otherwise the lowest, preferring those without side reactions. Each saddle has a negative curvature in DFT, and was followed down on both sides. A lower path, or another reaction altogether, may exist. Any barrier between the gas and the path's start wasn't searched for in DFT. Where a path's products lie above its saddle, it was ranked mostly by their energy in the potential. The potential also searched for deeper bound states, from about 30 starts in which the ligand had already passed. In r²SCAN+rVV10, none had a rise to the products over 0.1 eV above the path's largest.", "zero_point_terms": "They are harmonic, from the vibrations of 11 atoms at and around the reacting bonds, with all the others held.", "warnings": "The optimiser's points go through the program's interface for dynamics, which can warn of a trajectory's energy whenever the search jumps to an unrelated structure. A real change of electronic state at a given structure shows against its single point, and is then listed as a doubt."}, "known_errors": ["This sort missed our check against the temperatures at which chlorosilanes begin to exchange Cl for F on fluoride powders, which tests only an order. Over 14 cases, the path's highest point over the free reagent in r²SCAN+rVV10 put 16 of 22 like pairs (73%) in the measured order, where the mark was 75% and chance gives 50%. No other reagent or sort of surface was tested. Si(CH₃)₄, which doesn't react, lay above SiCl₄ on 5 of the 5 fluorides that have both values, where the mark was 5 of 6. No single step's measured barrier was found.", "A search with twice the effort and another seed led DFT to a highest saddle or a product over 0.1 eV lower in 8 of 28 repeated cases (by up to 1.19 eV), and to another sort of outcome in 3. On bare oxides alone, it found a lower one in 4 of 7. A finer k-mesh changed 14 cases' energies by 0.003 eV on average (0.4% of their mean size), and by at most 0.01.", "Molecules and crystals passed our check of the changes between like cases, against measured or tabulated enthalpies, which include the vibrations that these energies lack. r²SCAN+rVV10's mean errors, with their shares of the enthalpies' mean size, were 0.17 eV (5%) for 19 sublimations of halides, 0.10 eV (9%) for 13 gaseous dimers and adducts, 0.31 eV (33%) for 9 gas reactions that each exchange two to four F for Cl (half of it from InF₃ alone) and 0.33 eV (35%) for 4 reactions that form gaseous acetylacetonates. In the first two groups its values mostly lie above the enthalpies. On r²SCAN+rVV10's structures the four shares were 4, 8, 50 and 52% in HSE06-D3(BJ); 11, 10, 39 and 46% in rev-vdW-DF2; 43, 42, 41 and 53% in RPBE; 4, 5, 35 and 24% in ωB97M-V.", "Energies are electronic ones, extrapolated to no smearing, with no zero-point, thermal or entropy terms and no spin–orbit coupling. They hold for this slab and coverage, and the slab's size wasn't varied for this case."], "doubts": ["This is one patch of 1.1 nm² of one glass, whose sites differ from each other and from other patches'.", "Some of these results are doubtful; see the notes after them."], "reacting_bonds": {"site_and_mechanism": "Nb goes to a terminal F of the same Al atom", "bonds_to_form": ["Cl109–Al84", "Nb104–F101"], "bonds_to_break": ["Nb104–Cl109"], "bonds_free_to_break_or_stay": ["F101–Al84"]}, "outcome": "One saddle was found on the path. The step's largest rise is from the adsorbed complex to the products apart.", "values": [{"quantity": "barrier", "definition": "The energy of the saddle less that of the adsorbed complex. The path itself starts 0.38 eV above the latter, and no barrier between those two was calculated.", "eV": {"r²SCAN+rVV10": 0.68, "HSE06-D3(BJ)": 0.7, "rev-vdW-DF2": 0.62, "RPBE": 0.6, "ωB97M-V": 0.66}, "agreement": "The slab's 4 methods with dispersion span 0.08 eV, or 12% of r²SCAN+rVV10's value.", "zero_point_term_to_add_eV": {"r²SCAN+rVV10": -0.01}}, {"quantity": "saddle's energy from the gas", "definition": "The energy of the saddle less that of the reactants apart. It's negative where the saddle lies below the gas's level.", "eV": {"r²SCAN+rVV10": -0.77, "HSE06-D3(BJ)": -0.84, "rev-vdW-DF2": -0.53, "RPBE": 0.55, "ωB97M-V": -0.84}, "agreement": "The slab's 4 methods with dispersion agree on the sign, and span 0.31 eV, or 40% of r²SCAN+rVV10's value. RPBE, without dispersion, has the opposite sign to r²SCAN+rVV10.", "zero_point_term_to_add_eV": {"r²SCAN+rVV10": 0.02}}, {"quantity": "reverse barrier", "definition": "The energy of the saddle less that of the path's end.", "eV": {"r²SCAN+rVV10": 0.14, "HSE06-D3(BJ)": 0.17, "rev-vdW-DF2": 0.15, "RPBE": 0.07, "ωB97M-V": 0.16}, "agreement": "The slab's 4 methods with dispersion span 0.03 eV, or 21% of r²SCAN+rVV10's value.", "zero_point_term_to_add_eV": {"r²SCAN+rVV10": 0.0}}, {"quantity": "largest rise", "definition": "Each method's own largest rise from one state to a later one, between the reactants and the products, among the states that it calculated. In r²SCAN+rVV10 it's from the adsorbed complex to the products apart.", "eV": {"r²SCAN+rVV10": 1.45, "HSE06-D3(BJ)": 1.53, "rev-vdW-DF2": 1.18, "RPBE": 0.6, "ωB97M-V": 1.42}, "agreement": "The slab's 4 methods with dispersion span 0.35 eV, or 24% of r²SCAN+rVV10's value.", "zero_point_term_to_add_eV": {"r²SCAN+rVV10": -0.04}}, {"quantity": "adsorption energy", "definition": "The energy of the adsorbed complex less that of the reactants apart. It's negative where the gas binds. That state is a chemically bound adduct, with Nb104–F101 formed. Only places near the reacting sites were searched.", "eV": {"r²SCAN+rVV10": -1.46, "HSE06-D3(BJ)": -1.54, "rev-vdW-DF2": -1.15, "RPBE": -0.05, "ωB97M-V": -1.5}, "agreement": "The slab's 4 methods with dispersion agree on the sign, and span 0.39 eV, or 27% of r²SCAN+rVV10's value. RPBE, without dispersion, has the same sign as r²SCAN+rVV10.", "zero_point_term_to_add_eV": {"r²SCAN+rVV10": 0.03}}, {"quantity": "reaction energy", "definition": "The energy of the products apart less that of the reactants apart. It's negative where the step releases energy. The surface after was relaxed from this path's end, and may not be in its lowest form.", "eV": {"r²SCAN+rVV10": -0.01, "HSE06-D3(BJ)": -0.01, "rev-vdW-DF2": 0.03, "RPBE": 0.03, "ωB97M-V": -0.08}, "agreement": "The slab's 4 methods with dispersion lie on both sides of zero, and span 0.11 eV.", "zero_point_term_to_add_eV": {"r²SCAN+rVV10": -0.01}}, {"quantity": "reaction energy before anything leaves", "definition": "The energy of the path's end less that of the reactants apart.", "eV": {"r²SCAN+rVV10": -0.92, "HSE06-D3(BJ)": -1.01, "rev-vdW-DF2": -0.67, "RPBE": 0.48, "ωB97M-V": -1.0}, "agreement": "The slab's 4 methods with dispersion agree on the sign, and span 0.34 eV, or 37% of r²SCAN+rVV10's value. RPBE, without dispersion, has the opposite sign to r²SCAN+rVV10.", "zero_point_term_to_add_eV": {"r²SCAN+rVV10": 0.02}}, {"quantity": "desorption energy of what leaves", "definition": "The energy of the products apart less that of the path's end. It includes the surface's relaxation afterwards, and no barrier to it was searched for.", "eV": {"r²SCAN+rVV10": 0.91, "HSE06-D3(BJ)": 1.0, "rev-vdW-DF2": 0.7, "RPBE": -0.45, "ωB97M-V": 0.93}, "agreement": "The slab's 4 methods with dispersion agree on the sign, and span 0.30 eV, or 33% of r²SCAN+rVV10's value. RPBE, without dispersion, has the opposite sign to r²SCAN+rVV10.", "zero_point_term_to_add_eV": {"r²SCAN+rVV10": -0.03}}], "rate_constants": {"about": "log₁₀ of rates in s⁻¹ over one saddle at one site, by harmonic transition-state theory. Each takes its method's energies, and r²SCAN+rVV10's quantum vibrations of the atoms that the zero-point terms cover, with those under 50 cm⁻¹ raised to that. The spread is that of the methods with dispersion. It isn't the whole error, since tunnelling, other paths, anharmonic motion and the other atoms' entropy are left out. None is given where a barrier is too low for the theory, or from a molecule that the method binds by under 3kT. They haven't been checked against measurements, and aren't rates of growth or etching.", "tables": [{"of": "From the gas over the saddle. It's for a free site and an ideal gas at 1 Torr, and holds while adsorbed molecules mostly desorb again. None is given where they would mostly fill the site. The products lie above this saddle, so the whole step can be far slower.", "rates": [{"celsius": 250, "log10_per_second": {"r²SCAN+rVV10": null, "HSE06-D3(BJ)": null, "rev-vdW-DF2": 3.9, "RPBE": -6.4, "ωB97M-V": null}}, {"celsius": 350, "log10_per_second": {"r²SCAN+rVV10": null, "HSE06-D3(BJ)": null, "rev-vdW-DF2": 3.3, "RPBE": -5.4, "ωB97M-V": null}}]}, {"of": "From the adsorbed complex over the saddle. The molecule can desorb instead, so this doesn't rank gases by how readily they react. The products lie above this saddle, so the whole step can be far slower.", "rates": [{"celsius": 150, "log10_per_second": {"r²SCAN+rVV10": 4.6, "HSE06-D3(BJ)": 4.4, "rev-vdW-DF2": 5.3, "RPBE": null, "ωB97M-V": 4.9}, "spread_in_decades": 0.9}, {"celsius": 250, "log10_per_second": {"r²SCAN+rVV10": 6.1, "HSE06-D3(BJ)": 6.0, "rev-vdW-DF2": 6.7, "RPBE": null, "ωB97M-V": 6.4}, "spread_in_decades": 0.7}, {"celsius": 350, "log10_per_second": {"r²SCAN+rVV10": 7.2, "HSE06-D3(BJ)": 7.1, "rev-vdW-DF2": 7.7, "RPBE": null, "ωB97M-V": 7.4}, "spread_in_decades": 0.6}]}, {"of": "Backwards from the path's end over the saddle. The molecule can desorb instead, so this doesn't rank gases by how readily they react.", "rates": [{"celsius": 150, "log10_per_second": {"r²SCAN+rVV10": 10.7, "HSE06-D3(BJ)": 10.3, "rev-vdW-DF2": 10.7, "RPBE": null, "ωB97M-V": 10.5}, "spread_in_decades": 0.4}, {"celsius": 250, "log10_per_second": {"r²SCAN+rVV10": 11.0, "HSE06-D3(BJ)": 10.7, "rev-vdW-DF2": 11.0, "RPBE": null, "ωB97M-V": 10.8}, "spread_in_decades": 0.3}, {"celsius": 350, "log10_per_second": {"r²SCAN+rVV10": 11.2, "HSE06-D3(BJ)": 11.0, "rev-vdW-DF2": 11.2, "RPBE": null, "ωB97M-V": 11.1}, "spread_in_decades": 0.2}]}]}, "notes": ["The bond Nb104–F101 is already made at the path's start, so the reagent is chemically bound there, and any barrier to that bond's forming is unknown."], "states": {"about": "All of these are r²SCAN+rVV10's, unless a key names another method. An atom's number is its place in the cell, and a bonded neighbour is any atom within about 1.3 times the sum of the covalent radii, which at a saddle can be a mere contact. Energies count from the surface before the step, with any arriving gas far away. An imaginary wavenumber is from DFT's curvature along a direction that the optimiser's model gave, so its size is a lower limit. A slab's gap and edges are those of the whole thin slab at its k-points, surface states and underside included, so they aren't the material's own. Where a molecule has no bound empty level, its LUMO is a state of its box. The dipole is the whole cell's, and is positive where its positive end is on top.", "in_order": [{"state": "the surface before the step", "is": "a minimum", "lengths_Å": {"F101–Al84": 1.64}, "bonded_neighbours_Å": {"Al84": "F101 1.64, F100 1.75, O86 1.78, O87 1.80", "F101": "Al84 1.64"}, "bader_charges_e": {"Al84": 2.6, "F101": -0.87}, "gap_eV": {"r²SCAN+rVV10": 4.63, "HSE06-D3(BJ)": 5.66}, "band_edges_from_the_vacuum_eV": {"r²SCAN+rVV10": {"highest_filled": -8.27, "lowest_empty": -3.63}, "HSE06-D3(BJ)": {"highest_filled": -9.13, "lowest_empty": -3.47}}, "dipole_e_Å": -1.2}, {"state": "the arriving gas", "is": "a molecule of NbCl₅", "lengths_Å": {"Nb104–Cl109": 2.27}, "bonded_neighbours_Å": {"Nb104": "Cl108 2.27, Cl107 2.27, Cl109 2.27, Cl106 2.32, Cl105 2.32", "Cl109": "Nb104 2.27"}, "bader_charges_e": {"Nb104": 2.41, "Cl109": -0.47}, "homo_lumo_gap_eV": {"r²SCAN+rVV10": 3.18, "HSE06-D3(BJ)": 4.05}}, {"state": "the adsorbed complex", "is": "a minimum off the path, the lowest that was found with the gas whole, which may lie at another site", "energy_eV": -1.46, "lengths_Å": {"Nb104–Cl109": 2.67, "Nb104–F101": 2.18, "Cl109–Al89": 2.33}, "bonded_neighbours_Å": {"Al89": "O90 1.85, O81 1.87, O78 1.88, O56 2.13, F71 1.88, Cl109 2.33", "F101": "Al84 1.75, Nb104 2.18", "Nb104": "F101 2.18, Cl108 2.25, Cl107 2.26, Cl106 2.28, Cl105 2.29, Cl109 2.67", "Cl109": "Al89 2.33, Nb104 2.67"}, "bader_charges_e": {"Al89": 2.6, "F101": -0.85, "Nb104": 2.5, "Cl109": -0.74, "sum over the atoms from the gas": 0.0}, "gap_eV": {"r²SCAN+rVV10": 2.48, "HSE06-D3(BJ)": 3.65}, "dipole_e_Å": -0.91, "other_bonds_since_the_reactants": "O70–Al84 and Al89–Cl109 formed, and O70–Al88 parted"}, {"state": "the path's start", "is": "a minimum", "energy_eV": -1.08, "lengths_Å": {"Cl109–Al84": 2.27, "Nb104–F101": 2.09, "Nb104–Cl109": 2.6, "F101–Al84": 1.84}, "other_bonds_since_the_reactants": "Al75–F100 formed, and Al63–F100 parted"}, {"state": "the saddle", "is": "a saddle", "energy_eV": -0.77, "lengths_Å": {"Cl109–Al84": 2.15, "Nb104–F101": 1.95, "Nb104–Cl109": 3.38, "F101–Al84": 2.11}, "angles_deg": {"Nb104–Cl109–Al84": 82, "F101–Al84–Cl109": 81, "Cl109–Nb104–F101": 55, "Al84–F101–Nb104": 134}, "imaginary_wavenumber_per_cm": 58, "bonded_neighbours_Å": {"Al84": "F100 1.75, F101 2.11, O87 1.81, O86 1.82, Cl109 2.15", "F101": "Nb104 1.95, Al84 2.11", "Nb104": "F101 1.95, Cl108 2.23, Cl107 2.26, Cl106 2.26, Cl105 2.43", "Cl109": "Al84 2.15"}, "bader_charges_e": {"Al84": 2.58, "F101": -0.74, "Nb104": 2.54, "Cl109": -0.81}, "gap_eV": {"r²SCAN+rVV10": 1.93, "HSE06-D3(BJ)": 3.04}, "dipole_e_Å": -0.71, "other_bonds_since_the_reactants": "Al75–F100 and Al89–Cl105 formed, and Al63–F100 parted"}, {"state": "the path's end", "is": "a minimum", "energy_eV": -0.92, "lengths_Å": {"Cl109–Al84": 2.12, "Nb104–F101": 1.96, "Nb104–Cl109": 4.12, "F101–Al84": 2.14}, "bonded_neighbours_Å": {"Al84": "F100 1.76, F101 2.14, O86 1.82, O87 1.82, Cl109 2.12", "F101": "Nb104 1.96, Al84 2.14", "Nb104": "F101 1.96, F71 2.31, Cl108 2.22, Cl106 2.26, Cl107 2.27, Cl105 2.45", "Cl109": "Al84 2.12"}, "bader_charges_e": {"Al84": 2.58, "F101": -0.73, "Nb104": 2.57, "Cl109": -0.82}, "gap_eV": {"r²SCAN+rVV10": 1.93, "HSE06-D3(BJ)": 2.85}, "dipole_e_Å": -0.82, "other_bonds_since_the_reactants": "F71–Nb104, Al75–F100 and Al89–Cl105 formed, and Al63–F100 parted"}, {"state": "the surface after the step", "is": "a minimum", "lengths_Å": {"Cl109–Al84": 2.08}, "bonded_neighbours_Å": {"Al84": "F100 1.75, O86 1.78, O87 1.80, Cl109 2.08", "Cl109": "Al84 2.08"}, "bader_charges_e": {"Al84": 2.56, "Cl109": -0.82}, "gap_eV": {"r²SCAN+rVV10": 4.64, "HSE06-D3(BJ)": 5.67}, "band_edges_from_the_vacuum_eV": {"r²SCAN+rVV10": {"highest_filled": -8.23, "lowest_empty": -3.59}, "HSE06-D3(BJ)": {"highest_filled": -9.09, "lowest_empty": -3.42}}, "dipole_e_Å": -1.18}, {"state": "the leaving gas", "is": "a molecule of NbCl₄F", "lengths_Å": {"Nb104–F101": 1.87}, "bonded_neighbours_Å": {"F101": "Nb104 1.87", "Nb104": "F101 1.87, Cl105 2.27, Cl106 2.27, Cl108 2.27, Cl107 2.32"}, "bader_charges_e": {"F101": -0.61, "Nb104": 2.54}, "homo_lumo_gap_eV": {"r²SCAN+rVV10": 3.64, "HSE06-D3(BJ)": 4.54}}]}, "structures": {"about": "Positions in Å of the reacting groups and the atoms that hold them, with the vacuum along +z. The minima and saddles are r²SCAN+rVV10's. The slab is periodic in its plane, so two bonded atoms may be printed a cell apart.", "the path's start": "F71 9.15 -3.99 15.79; Al84 7.63 0.10 16.08; O86 7.50 1.87 15.68; O87 6.55 -0.64 14.82; Al89 7.79 -4.96 15.09; F100 9.37 0.47 15.94; F101 8.11 -1.53 16.77; Nb104 7.66 -1.90 18.78; Cl105 5.84 -3.02 17.89; Cl106 9.48 -0.53 19.17; Cl107 8.87 -3.81 18.98; Cl108 6.75 -1.64 20.83; Cl109 6.48 0.29 18.03", "the saddle": "F71 9.27 -3.95 15.79; Al84 7.61 0.11 16.11; O86 7.51 1.88 15.71; O87 6.56 -0.64 14.84; Al89 7.77 -4.94 15.23; F100 9.33 0.34 15.87; F101 8.17 -1.86 16.57; Nb104 8.80 -2.74 18.19; Cl105 7.11 -4.38 17.63; Cl106 10.45 -1.19 18.23; Cl107 10.26 -4.43 18.55; Cl108 7.99 -2.48 20.25; Cl109 6.91 0.05 18.14", "the path's end": "F71 9.31 -3.91 15.83; Al84 7.51 0.14 16.18; O86 7.48 1.89 15.66; O87 6.56 -0.65 14.84; Al89 7.75 -4.98 15.25; F100 9.26 0.37 16.04; F101 8.10 -1.83 16.76; Nb104 9.09 -3.02 17.95; Cl105 7.21 -4.54 17.59; Cl106 10.86 -1.64 17.69; Cl107 10.38 -4.81 18.48; Cl108 8.34 -2.35 19.93; Cl109 6.54 0.22 18.06"}, "notes_on_the_results": {"doubts": ["At the path's start F100 has already moved 1.0 Å, and bonded to a new metal atom. That move's saddle wasn't sought, and may be the higher one."]}, "run_times": ["search for a molecule's low forms with the learned potential OrbMol-v2, 2 runs (6 atoms): 14 to 24 s each on 8 vCPUs (AMD EPYC, Intel Xeon).", "search for the step's paths with the learned potential PET-MAD and D3(BJ) (109 atoms): 10,393 s on 16 vCPUs (AMD EPYC).", "r²SCAN+rVV10 relaxation, with the learned potential PET-MAD choosing the steps, 11 runs (103 to 109 atoms): 36 to 88 s each on 16 vCPUs (AMD EPYC, Intel Xeon).", "r²SCAN+rVV10 single point, with a search for lower electronic states, 14 runs (103 to 109 atoms): 40 to 337 s each on 16 vCPUs (AMD EPYC, Intel Xeon).", "r²SCAN+rVV10 relaxation of a molecule in the DFT code, with the learned potential PET-MAD choosing the steps, 3 runs (6 atoms): 22 to 47 s each on 8 vCPUs (AMD EPYC, Intel Xeon).", "r²SCAN+rVV10 single point of a molecule in the DFT code, with a search for lower electronic states, 6 runs (6 atoms): 27 to 87 s each on 8 vCPUs (AMD EPYC).", "r²SCAN+rVV10 search for saddles and their ends in the DFT code, with the learned potential PET-MAD choosing the steps (109 atoms): 821 s on 16 vCPUs (AMD EPYC).", "rev-vdW-DF2 single point of a molecule in the DFT code, with a search for lower electronic states, 4 runs (6 atoms): 18 to 49 s each on 8 vCPUs (AMD EPYC, Intel Xeon).", "RPBE single point of a molecule in the DFT code, with a search for lower electronic states, 4 runs (6 atoms): 19 to 26 s each on 8 vCPUs (AMD EPYC, Intel Xeon).", "HSE06-D3(BJ) single point of a molecule in the DFT code, with a search for lower electronic states, 2 runs (6 atoms): 21 to 22 s each on 8 vCPUs (AMD EPYC).", "ωB97M-V single point of a molecule in the DFT code, with a search for lower electronic states, 2 runs (6 atoms): 48 to 125 s each on 8 vCPUs (AMD EPYC, Intel Xeon).", "rev-vdW-DF2 single point, with a search for lower electronic states, 3 runs (103 atoms): 38 to 57 s each on 16 vCPUs (AMD EPYC).", "RPBE single point, with a search for lower electronic states, 3 runs (103 atoms): 21 to 41 s each on 16 vCPUs (AMD EPYC, Intel Xeon).", "HSE06-D3(BJ) single point, with a search for lower electronic states, 3 runs (103 atoms): 11 to 14 s each on one H200.", "ωB97M-V single point, with a search for lower electronic states, 3 runs (103 atoms): 21 to 22 s each on one H200.", "rev-vdW-DF2 single points on 4 structures in the DFT code, with a search for lower electronic states (109 atoms): 520 s on 16 vCPUs (Intel Xeon).", "RPBE single points on 4 structures in the DFT code, with a search for lower electronic states (109 atoms): 205 s on 16 vCPUs (Intel Xeon).", "HSE06-D3(BJ) single points on 4 structures in the DFT code, with a search for lower electronic states (109 atoms): 77 s on one H100.", "ωB97M-V single points on 4 structures in the DFT code, with a search for lower electronic states (109 atoms): 95 s on one H100.", "r²SCAN+rVV10 force constants by finite differences in the DFT code, 5 runs (103 to 109 atoms): 274 to 880 s each on 16 vCPUs (AMD EPYC, AMD EPYC 9755, Intel Xeon).", "r²SCAN+rVV10 force constants by finite differences in the DFT code, 2 runs (6 atoms): 137 to 239 s each on 8 vCPUs (AMD EPYC, Intel Xeon).", "search for bound states with the learned potential PET-MAD and D3(BJ) (109 atoms): 221 s on 16 vCPUs (AMD EPYC).", "search for low forms with the learned potential PET-MAD and D3(BJ) (103 atoms): 1,075 s on 16 vCPUs (AMD EPYC).", "r²SCAN+rVV10 relaxation of a molecule in the DFT code, with the learned potential OrbMol-v2 choosing the steps, 3 runs (6 atoms): 25 to 32 s each on 16 vCPUs (AMD EPYC).", "HSE06-D3(BJ) single point of a molecule in the DFT code, with a search for lower electronic states, 2 runs (6 atoms): 12 to 18 s each on one H200.", "ωB97M-V single point of a molecule in the DFT code, with a search for lower electronic states, 2 runs (6 atoms): 17 to 22 s each on one H200."]}